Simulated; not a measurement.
{"reaction": "[Mn(H₂O)₆]³⁺ + C₂H₄NO₂⁻ ⇌ [Mn(C₂H₅NO₂)(OH)(H₂O)₄]²⁺ + H₂O", "what": "Binding of C₂H₄NO₂⁻, to give Mn(III) with 1 × glycinate, at a net charge of +2", "ligand": {"name": "glycinate", "as_a_neutral_molecule": "C₂H₅NO₂", "SMILES_without_its_movable_protons,_and_with_its_donors_numbered": "[NH2:1]CC([O-:2])=[O:3]"}, "about": "An equilibrium in water at 25 °C and infinite dilution, of the sort that decides what wet etches, cleans and polishes dissolve and keep in solution. A complex here has one central atom, and is given in its lowest form found, with whatever number of bound waters that has. Ions and ligands are crossed to fill series, so many of these species would really precipitate, polymerise or react further, or form too slowly to be seen, and none of that is considered.", "series": ["Binding of C₂H₄NO₂⁻, to give M(III) with 1 × glycinate, at a net charge of +2", "Binding of L, with a charge of −1, to give Mn(III) with 1 × L, at a net charge of +2", "Binding of C₂H₄NO₂⁻, to give Mn(III) with n × glycinate, at a net charge of +3 − n"], "method": {"solvent": "There are two models of the water, both inside a continuum. The fuller one gives each solute 12 explicit outer waters, beyond any that are bound to its centre. The other has no outer waters. The continuum has no hydrogen bonds, and hydrates small or highly charged ions too weakly, so without outer waters a reaction that neutralises charge is often too favourable by many powers of ten.", "structures": "The learned potential OrbMol-v2, with a cheap continuum and corrections from DFT, searched the number of bound waters, the donors, the protons' places, the shape and the conformation. The lowest forms were then relaxed in B3LYP-D4 by PySCF, in C-PCM water with SMD's radii, with def2-SVP on H to F, def2-TZVP on heavier atoms (less the main groups' f functions), and diffuse functions on N, chalcogens and halogens. They were ranked by their free energy in ωB97M-V, the main method, less 8 kJ/mol for each bound water, which is our estimate of its gain from outer waters. The lowest was given outer waters, as were any close second and any likely form with one or two more bound waters, which may last only among outer ones. The lowest of those was then taken, by that method and the potential's vibrations, or by DFT's own where those were in doubt. It's used in every method. The model with no outer waters uses the form from which that cluster was begun, which needn't be its own lowest. Except under its clusters, a species is described below as it is with no outer waters.", "outer_waters": "The learned potential searched about 250 arrangements of the outer waters on that form, and B3LYP-D4 relaxed the whole of the likeliest cluster in which the solute keeps its protons and ligands. Its vibrations are from one-sided differences of DFT's forces, less the potential's estimate of their anharmonic error. A solute X has the chemical potential of X(H₂O)₁₂, less that of (H₂O)₁₂ at a twelfth of the liquid's concentration. One minimum so stands for the liquid's many arrangements. Bound waters may come off as it relaxes, which leaves more than 12 outer ones, and those further ones are subtracted at water's own chemical potential. The solute's conformation isn't searched again among the waters, so it may keep an inner hydrogen bond that they would really open. A free ligand, or an ion with only water's ligands, usually has the mean of two or three independent searches. Any CCSD(T) value with outer waters is ωB97M-V's, plus what CCSD(T) changes in the reaction without them, in which each proton is for this counted as H₃O⁺ less H₂O. There is none if a species has another form among the waters.", "free_energies": "All methods share the terms for nuclear motion: a rigid rotor with B3LYP-D4's unscaled harmonic vibrations, from differences of its forces, with Grimme's free-rotor entropy for modes under about 100 cm⁻¹. Small imaginary wavenumbers, which waters' nearly free turns often give, count as real. The terms include the spin's multiplicity and the symmetry number, which for a complex and its clusters is that of its donors on the nearest ideal polyhedron, halved if it's chiral and its ligand isn't. A linear complex has the whole molecule's, if that is larger. Other forms, conformers and orbital degeneracy aren't counted. Solutes are at 1 mol/L, and water is the pure liquid.", "stand_ins": "So it searched again, with a closed-shell element standing in for the centre, for the forms of [Mn(C₂H₅NO₂)(OH)(H₂O)₄]²⁺. DFT relaxed both results with the real element, and the second was taken if it was clearly lower or a new form.", "energies": "Final energies are single points by PySCF, in the def2-TZVPD basis with density fitting, in SMD's continuum of water at 25 °C, with SMD18's radii for Br and I and at least 2 Å for each metal. Elements past Kr have def2's scalar-relativistic core potentials, and there is no other relativity, no spin–orbit coupling and no counterpoise correction. The second continuum is C-PCM, with 1.2 times the van der Waals radii (1.32 Å for H, and at least 2.4 Å for metals) and no surface tensions. The values in a vacuum are on the same structures. There most ions with two or more negative charges don't bind their last electrons, which only the basis holds in. Open shells are unrestricted. Several fillings of the centre's open shell were tried where its levels lie close.", "water": "With outer waters, a water molecule's chemical potential is the step from (H₂O)₁₂ to (H₂O)₁₃, by the means of about 16 searches of each. Without them, it's that of one molecule in the continuum, at 55.34 mol/L.", "properties": "Charges, spins and Wiberg's bond orders are of ωB97M-V's orbitals in SMD, in intrinsic atomic orbitals that are built on the free atoms' Hartree–Fock orbitals. The frontier levels are that calculation's too, where the lowest empty one is often a diffuse state, and the dipole is about the centre of mass.", "tests": "Of 464 species that were searched again with twice the starts, 13 came out over 14 kJ/mol lower with outer waters, which is 2.5 powers of ten in a constant, and 13 as much higher. The largest fall was 25 kJ/mol. Of 925 searches of outer waters on ions that had several, 1 ended over 25 kJ/mol above their middle one, or the lower of two. Such a stray is left out, but wouldn't be noticed in a complex with a ligand, which nearly always has only one. In 189 reactions with no outer waters, ωB97M-V/def2-QZVPPD was 2.9 kJ/mol from the main method on average (4.2% of their free energies' mean size). In 189 reactions with no outer waters, ωB97M-V by Psi4 was 0.9 kJ/mol from the main method on average (1.3% of their free energies' mean size).", "runs": "The runs below include those on rival forms, whose warnings needn't apply to the forms that are used."}, "results": [{"model": "with 12 outer waters", "equation": "[Mn(H₂O)₆]³⁺ + C₂H₄NO₂⁻ ⇌ [Mn(C₂H₅NO₂)(OH)(H₂O)₄]²⁺ + H₂O", "known_error": "Against 553 binding constants that were measured, or follow from measured constants, ωB97M-V's values with 12 outer waters were 2.5 powers of ten off on average (50% of their mean size), with a mean error of +1.8. The other methods' average misses were: PBE0-D3(BJ) 3.3, r²SCAN-D4 2.9, CCSD(T) 2.5 (on 131). Between like-charged cases that differ only in the ion or the ligand, the 2741 changes were off by 67% of their measured mean size, and 92% of the 1754 of a power of ten or more had the right sign. Within one oxidation state, the 2708 changes were off by 67% of their measured mean size, and 92% of the 1736 of a power of ten or more had the right sign. The check of ωB97M-V, whose marks were 2 powers of ten, 50% and 85%, was missed. For the 172 with a ligand that we class, like this one, as binding by two donors, the mean error was +2.3, with a standard deviation of 1.8. For the 51 with this case's charges, the mean error was +0.3, with a standard deviation of 2.1. For the 4 with this ion, the mean error was −0.1. For the 20 with this ligand, the mean error was +0.5, with a standard deviation of 1.9.", "scatter": "Independent searches of one solute's outer waters scatter by about 6 kJ/mol, which here is a standard deviation of about 1.3 in the value.", "log₁₀ K of binding": {"ωB97M-V": 13.2, "PBE0-D3(BJ)": 13.1, "r²SCAN-D4": 12.8}, "agreement": "The 3 methods agree in sign, and span 0.4, or 3% of ωB97M-V's value. They share the structures and the model of the water, whose errors aren't in that spread."}, {"model": "with no outer waters", "equation": "[Mn(H₂O)₆]³⁺ + C₂H₄NO₂⁻ ⇌ [Mn(C₂H₅NO₂)(OH)(H₂O)₄]²⁺ + H₂O", "known_error": "Against 553 binding constants that were measured, or follow from measured constants, ωB97M-V's values with no outer waters were 9.3 powers of ten off on average (185% of their mean size), with a mean error of +9.3. The other methods' average misses were: PBE0-D3(BJ) 10.0, r²SCAN-D4 10.1, LC-ωPBE-D3(BJ) 10.4, CCSD(T) 9.1 (on 188). Between like-charged cases that differ only in the ion or the ligand, the 2741 changes were off by 121% of their measured mean size, and 93% of the 1754 of a power of ten or more had the right sign. Within one oxidation state, the 2708 changes were off by 120% of their measured mean size, and 93% of the 1736 of a power of ten or more had the right sign. The check of ωB97M-V, whose marks were 2 powers of ten, 50% and 85%, was missed. For the 172 with a ligand that we class, like this one, as binding by two donors, the mean error was +9.8, with a standard deviation of 4.6. For the 51 with this case's charges, the mean error was +10.5, with a standard deviation of 5.4. For the 4 with this ion, the mean error was +18.1. For the 20 with this ligand, the mean error was +7.0, with a standard deviation of 3.0.", "log₁₀ K of binding": {"ωB97M-V": 29.9, "PBE0-D3(BJ)": 31.2, "r²SCAN-D4": 32.7, "LC-ωPBE-D3(BJ)": 30.8}, "agreement": "The 4 methods agree in sign, and span 2.8, or 9% of ωB97M-V's value. They share the structures and the model of the water, whose errors aren't in that spread.", "in_another_continuum": {"ωB97M-V in C-PCM": 43.7}}], "free_energy's_parts_kJ_per_mol": {"ωB97M-V energy in a vacuum": -1544.0, "ωB97M-V SMD solvation": 1353.6, "B3LYP-D4 nuclear motion, with spin and symmetry": 19.9, "total with no outer waters": -170.5, "ωB97M-V change to the model with outer waters": 94.9, "total with 12 outer waters": -75.6}, "species": [{"species": "[Mn(H₂O)₆]³⁺", "spin": "quintet", "spins_tried": ["quintet"], "ωB97M-V_⟨S²⟩": 6.028, "coordination_number": 6, "shape": "octahedral", "bonds_to_the_centre": [{"donor": "H₂O", "B3LYP-D4_lengths_Å": [1.959, 1.96, 1.96, 1.968, 2.158, 2.159], "ωB97M-V_bond_orders": [0.37, 0.37, 0.37, 0.36, 0.2, 0.19]}], "ωB97M-V_charges_e": {"Mn": 1.8, "H₂O, on average": 0.2}, "ωB97M-V_spin_on_the_centre": 3.86, "most_positive_proton": {"on": "O", "ωB97M-V_charge_e": 0.467, "B3LYP-D4_bond_length_Å": 0.977}, "ωB97M-V_levels_eV": {"highest filled": -11.719, "lowest empty": -2.936}, "ωB97M-V_dipole_D": 3.14, "ωB97M-V_SMD_solvation_energy_kJ_per_mol": -1987.3, "B3LYP-D4_zero_point_energy_kJ_per_mol": 394.2, "symmetry_number": 24, "searched": {"relaxations by the learned potential": 264, "constitutions ranked by DFT": 7, "forms that DFT began to relax": 6}, "its_clusters_with_outer_waters": [{"hydrogen_bonds_given_to_the_outer_waters": 12, "hydrogen_bonds_taken_from_them": 2, "ωB97M-V_charge_on_them_e": 1.04, "B3LYP-D4_bonds_to_the_centre_Å": {"H₂O": [1.926, 1.937, 1.943, 1.98, 2.192, 2.28]}, "ωB97M-V_chemical_potential_less_that_with_no_outer_waters_kJ_per_mol": -107.9}, {"hydrogen_bonds_given_to_the_outer_waters": 11, "hydrogen_bonds_taken_from_them": 2, "ωB97M-V_charge_on_them_e": 0.99, "B3LYP-D4_bonds_to_the_centre_Å": {"H₂O": [1.933, 1.938, 1.944, 1.977, 2.217, 2.255]}, "ωB97M-V_chemical_potential_less_that_with_no_outer_waters_kJ_per_mol": -108.4}, {"hydrogen_bonds_given_to_the_outer_waters": 12, "hydrogen_bonds_taken_from_them": 1, "ωB97M-V_charge_on_them_e": 1.03, "B3LYP-D4_bonds_to_the_centre_Å": {"H₂O": [1.927, 1.945, 1.957, 1.99, 2.166, 2.262]}, "ωB97M-V_chemical_potential_less_that_with_no_outer_waters_kJ_per_mol": -102.8}]}, {"species": "C₂H₄NO₂⁻", "spin": "singlet", "most_positive_proton": {"on": "N", "ωB97M-V_charge_e": 0.298, "B3LYP-D4_bond_length_Å": 1.021}, "ωB97M-V_most_negative_donor's_charge_e": -0.8, "ωB97M-V_levels_eV": {"highest filled": -9.152, "lowest empty": 1.204}, "ωB97M-V_dipole_D": 8.14, "ωB97M-V_SMD_solvation_energy_kJ_per_mol": -314.9, "B3LYP-D4_zero_point_energy_kJ_per_mol": 174.2, "symmetry_number": 1, "searched": {"relaxations by the learned potential": 132, "constitutions ranked by DFT": 1, "forms that DFT began to relax": 1}, "its_clusters_with_outer_waters": [{"hydrogen_bonds_given_to_the_outer_waters": 0, "hydrogen_bonds_taken_from_them": 6, "ωB97M-V_charge_on_them_e": -0.44, "ωB97M-V_chemical_potential_less_that_with_no_outer_waters_kJ_per_mol": -21.5}, {"hydrogen_bonds_given_to_the_outer_waters": 0, "hydrogen_bonds_taken_from_them": 6, "ωB97M-V_charge_on_them_e": -0.46, "ωB97M-V_chemical_potential_less_that_with_no_outer_waters_kJ_per_mol": -17.7}, {"hydrogen_bonds_given_to_the_outer_waters": 0, "hydrogen_bonds_taken_from_them": 5, "ωB97M-V_charge_on_them_e": -0.42, "ωB97M-V_chemical_potential_less_that_with_no_outer_waters_kJ_per_mol": -10.9}]}, {"species": "[Mn(C₂H₅NO₂)(OH)(H₂O)₄]²⁺", "spin": "quintet", "spins_tried": ["quintet"], "ωB97M-V_⟨S²⟩": 6.043, "coordination_number": 6, "shape": "octahedral", "opposite_each_other": ["H₂O and H₂O", "H₂O and H₂O", "OH and carboxyl O of C₂H₅NO₂"], "bonds_to_the_centre": [{"donor": "carboxyl O of C₂H₅NO₂", "B3LYP-D4_lengths_Å": [1.943], "ωB97M-V_bond_orders": [0.35]}, {"donor": "OH", "B3LYP-D4_lengths_Å": [1.802], "ωB97M-V_bond_orders": [0.75]}, {"donor": "H₂O", "B3LYP-D4_lengths_Å": [2.088, 2.114, 2.164, 2.173], "ωB97M-V_bond_orders": [0.25, 0.22, 0.2, 0.19]}], "ωB97M-V_charges_e": {"Mn": 1.7, "C₂H₅NO₂": 0.35, "H₂O, on average": 0.11, "OH": -0.47}, "ωB97M-V_spin_on_the_centre": 3.87, "the_ligands'_movable_protons_are_on": {"amine N": 1}, "most_positive_proton": {"on": "O", "ωB97M-V_charge_e": 0.443, "B3LYP-D4_bond_length_Å": 0.973}, "ωB97M-V_levels_eV": {"highest filled": -10.834, "lowest empty": -1.271}, "ωB97M-V_dipole_D": 19.3, "ωB97M-V_SMD_solvation_energy_kJ_per_mol": -917.8, "B3LYP-D4_zero_point_energy_kJ_per_mol": 513.4, "symmetry_number": 4, "searched": {"relaxations by the learned potential": 352, "constitutions ranked by DFT": 45, "forms that DFT began to relax": 18}, "other_forms": [{"form": "[Mn(C₂H₄NO₂)(H₂O)₄]²⁺", "spin": "quintet", "shape": "octahedral", "donors": {"amine N of C₂H₄NO₂": 1, "carboxyl O of C₂H₄NO₂": 1, "H₂O": 4}, "free_energy_above_it_with_no_outer_waters_kJ_per_mol": {"ωB97M-V": 3.8, "PBE0-D3(BJ)": 2.3, "r²SCAN-D4": 11.2, "LC-ωPBE-D3(BJ)": -1.4}}, {"form": "[Mn(C₂H₅NO₂)(OH)(H₂O)₃]²⁺", "spin": "quintet", "shape": "octahedral", "donors": {"carboxyl O of C₂H₅NO₂": 2, "H₂O": 3, "OH": 1}, "the_ligands'_movable_protons_are_on": {"amine N": 1}, "free_energy_above_it_with_no_outer_waters_kJ_per_mol": {"ωB97M-V": 19.6, "PBE0-D3(BJ)": 19.7, "r²SCAN-D4": 21.8, "LC-ωPBE-D3(BJ)": 14.7}}], "B3LYP-D4_harmonic_wavenumbers_cm⁻¹": "24 42 71 74 90 102 108 110 119 124 131 152 155 168 187 215 224 228 234 265 321 335 364 395 400 410 427 453 532 561 587 590 618 641 653 687 836 884 890 966 1042 1101 1105 1333 1361 1393 1445 1490 1564 1570 1576 1576 1584 1588 1655 3107 3173 3203 3408 3490 3491 3731 3742 3743 3761 3780 3806 3819 3820", "B3LYP-D4_atoms_Å": "Mn 0.000 0.000 0.000; N -0.368 1.259 -4.315; C -1.536 0.404 -3.989; C -1.534 -0.054 -2.541; O -2.476 -0.747 -2.141; O -0.524 0.328 -1.841; H -0.349 2.116 -3.745; H -0.392 1.544 -5.304; H -2.454 0.973 -4.189; H -1.519 -0.477 -4.645; O -1.791 -0.999 0.387; O 1.789 1.039 -0.435; O 0.515 -0.277 1.705; O -1.002 1.865 0.489; O 0.912 -1.831 -0.706; H 0.523 0.767 -4.155; H -1.678 -1.901 0.732; H -2.243 -1.077 -0.500; H 1.785 1.502 -1.291; H 2.068 1.698 0.224; H 1.470 -0.178 1.856; H -0.721 2.264 1.329; H -0.931 2.570 -0.175; H 1.618 -2.187 -0.143; H 1.280 -1.796 -1.604", "forms_compared_with_outer_waters": {"about": "Each is from its own search, and as DFT left it. Their free energies are by ωB97M-V and the learned potential's vibrations, and are unsure by about 10 kJ/mol. ", "forms": [{"form": "[Mn(C₂H₅NO₂)(OH)(H₂O)₄]²⁺", "spin": "quintet", "shape": "octahedral", "donors": {"carboxyl O of C₂H₅NO₂": 1, "H₂O": 4, "OH": 1}, "the_ligands'_movable_protons_are_on": {"amine N": 1}, "free_energy_kJ_per_mol": 0}, {"form": "[Mn(C₂H₄NO₂)(H₂O)₄]²⁺", "spin": "quintet", "shape": "octahedral", "donors": {"amine N of C₂H₄NO₂": 1, "carboxyl O of C₂H₄NO₂": 1, "H₂O": 4}, "free_energy_kJ_per_mol": 12}]}, "its_clusters_with_outer_waters": [{"hydrogen_bonds_given_to_the_outer_waters": 9, "hydrogen_bonds_taken_from_them": 2, "ωB97M-V_charge_on_them_e": 0.54, "B3LYP-D4_bonds_to_the_centre_Å": {"carboxyl O of C₂H₅NO₂": [1.931], "OH": [1.831], "H₂O": [2.006, 2.022, 2.266, 2.267]}, "ωB97M-V_chemical_potential_less_that_with_no_outer_waters_kJ_per_mol": -37.2}], "the_first_cluster's_B3LYP-D4_atoms_Å": "Mn 0.000 0.000 0.000; N -0.382 2.561 -3.547; C -1.270 1.410 -3.827; C -1.296 0.428 -2.665; O -2.145 -0.472 -2.646; O -0.394 0.638 -1.779; H -0.666 3.057 -2.669; H -0.409 3.233 -4.322; H -2.287 1.776 -4.018; H -0.911 0.889 -4.727; O -1.981 -1.101 -0.013; O 1.957 1.105 -0.289; O 0.414 -0.473 1.719; O -0.963 1.638 0.689; O 0.850 -1.645 -0.770; H 0.607 2.260 -3.416; H -1.877 -2.038 0.215; H -2.211 -1.082 -0.974; H 2.038 1.465 -1.200; H 2.102 1.859 0.336; H 1.135 -1.132 1.778; H -0.614 1.944 1.567; H -0.983 2.422 0.066; H 1.477 -2.078 -0.128; H 1.372 -1.462 -1.614; O 2.232 3.106 1.523; H 3.086 3.210 1.969; H 1.597 2.764 2.204; O 2.275 1.597 -3.060; H 3.176 1.926 -3.199; H 2.337 0.603 -3.037; O 0.994 -1.481 -5.301; H 1.223 -0.585 -5.648; H 1.380 -2.106 -5.934; O 4.196 -0.563 0.076; H 3.446 0.045 -0.112; H 4.436 -0.959 -0.789; O 1.749 1.089 -5.951; H 1.957 1.392 -5.045; H 1.031 1.671 -6.246; O 2.514 -2.347 1.183; H 3.266 -1.783 0.854; H 2.881 -3.218 1.392; O 0.343 1.911 3.010; H -0.045 1.981 3.915; H 0.468 0.953 2.806; O -0.962 3.688 -1.018; H -1.697 4.312 -0.920; H -0.135 4.198 -0.787; O -0.760 2.101 5.521; H -0.243 2.641 6.140; H -1.638 2.514 5.515; O 2.226 -1.085 -2.924; H 1.837 -1.366 -3.791; H 3.138 -1.450 -2.861; O 1.328 4.907 -0.339; H 1.699 4.308 0.352; H 1.965 4.875 -1.069; O 4.804 -1.857 -2.377; H 5.009 -2.800 -2.276; H 5.515 -1.503 -2.935"}], "run_times": ["a search by a learned potential (OrbMol-v2, with a cheap continuum), with single points by B3LYP-D4 in C-PCM water in PySCF, 3 runs (3 to 22 atoms): 18 to 271 s each on 8 vCPUs (AMD EPYC).", "relaxation of the likeliest forms by B3LYP-D4 in C-PCM water, in PySCF (22 atoms): 941 s on 8 vCPUs (AMD EPYC).", "a search by a learned potential (OrbMol-v2, with a cheap continuum), with single points and forces by B3LYP-D4 in C-PCM water in PySCF, 2 runs (22 to 25 atoms): 179 to 1,264 s each on 8 vCPUs (AMD EPYC, Intel Xeon).", "relaxation of the likeliest forms by B3LYP-D4 in C-PCM water, in PySCF, 2 runs (3 to 9 atoms): 17 to 30 s each on 4 vCPUs (AMD EPYC).", "vibrations by B3LYP-D4 in C-PCM water, in PySCF, 2 runs (3 to 9 atoms): 5 to 64 s each on 4 vCPUs (AMD EPYC, Intel Xeon).", "def2-TZVPD single points in PySCF, in four functionals in SMD water, and in ωB97M-V also in C-PCM and a vacuum, 10 runs (3 to 25 atoms): 11 to 1,749 s each on 4 vCPUs (AMD EPYC, Intel Xeon).", "vibrations by B3LYP-D4 in C-PCM water, in PySCF, 4 runs (19 to 25 atoms): 348 to 1,104 s each on 16 vCPUs (AMD EPYC, Intel Xeon).", "a search of outer waters by a learned potential (OrbMol-v2, with a cheap continuum), 8 runs (45 to 61 atoms): 724 to 1,301 s each on 32 vCPUs (AMD EPYC, Intel Xeon).", "relaxation with outer waters by B3LYP-D4 in C-PCM water, in PySCF, 6 runs (45 to 55 atoms): 525 to 1,236 s each on 16 vCPUs (AMD EPYC).", "vibrations with outer waters by B3LYP-D4 in C-PCM water, in PySCF, 17 runs (45 to 61 atoms): 1,414 to 2,265 s each on 32 vCPUs (AMD EPYC, Intel Xeon).", "def2-TZVPD single points in PySCF, in three functionals in SMD water, 6 runs (45 to 55 atoms): 602 to 1,653 s each on 16 vCPUs (AMD EPYC).", "relaxation of the likeliest forms by B3LYP-D4 in C-PCM water, in PySCF, 2 runs (25 atoms): 1,307 to 2,203 s each on 16 vCPUs (AMD EPYC, Intel Xeon).", "a search by a learned potential (OrbMol-v2, with a cheap continuum and a closed-shell stand-in for the centre), with single points and forces by B3LYP-D4 in C-PCM water in PySCF (28 atoms): 1,254 s on 8 vCPUs (AMD EPYC).", "relaxation with outer waters by B3LYP-D4 in C-PCM water, in PySCF, 2 runs (58 to 61 atoms): 1,025 to 2,114 s each on 32 vCPUs (AMD EPYC).", "def2-TZVPD single points in PySCF, in three functionals in SMD water, 2 runs (58 to 61 atoms): 1,400 to 1,613 s each on 32 vCPUs (AMD EPYC, Intel Xeon)."]}